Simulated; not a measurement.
{"formula": "Nb6CrGa", "space_group": "Pm-3", "property": "optical response and colour of a metal", "method": {"name": "r²SCAN", "program": "dft", "known_error": "In our tests on 21 metals, its reflectance near 633 nm missed the measured one by 4 percentage points in the median, but by 19 to 28 in copper, TiN and AuAl₂, and in an earlier test by 38 in VN."}, "notes": ["The spectrum is that of independent particles, without local fields or spin–orbit coupling. The free electrons' damping isn't calculated, but taken as 0.1 eV. The transitions between bands are smeared by 0.1 eV, and their lifetimes, which would smooth peaks and dips, are left out.", "A reflectance is a flat surface's at normal incidence, and the colour is that of its mirror reflection in daylight. They and ε are means over polarisations. The film is free-standing and has that mean ε, and the sunlight is AM1.5G. The sphere is far smaller than the wavelength, and a value for a range is a mean over photon energy.", "These are the figures of the magnetic order that is given, and can change much with that order. The plasma energy and colour can be far off if the moments are false.", "The lowest plasmon is taken as the first energy at which ε₁ rises through zero with an ε₂ under 2, or under 5 if that zero is sharp. The strongest peak of energy loss can lie far higher. Over 8 eV ε₁ often grazes zero, so the plasmon can be many eV wide, and another zero could have counted. Its energy hasn't been tested against measurement.", "The remaining notes are on the crystal's structure and ground state.", "r²SCAN puts the magnetic metals Cr, Fe and Co too low in energy beside many of their compounds, so one that has been made can seem unstable, most of all where that element is among its competing phases.", "r²SCAN can give a metal moments that are too large, or that the real one lacks, and can choose the wrong order."], "structure": {"cell": {"a": 5.158}, "sites": [["Nb", "6f", 0.2448, 0, 0.5], ["Cr", "1a", 0, 0, 0], ["Ga", "1b", 0.5, 0.5, 0.5]], "relaxed_in": "r²SCAN", "starting_structure": "a guess, made by putting other elements into a known structure and scaling its cell"}, "values": {"unscreened_plasma_energy_of_free_electrons_eV": 3.29, "lowest_plasmon_eV": 19.89, "interband_onset_eV": null, "reflectance_percent": {"450 nm": 61, "550 nm": 62, "633 nm": 66, "650 nm": 67}, "permittivity_at_633_nm": {"ε1": -9.5, "ε2": 28}, "interband_ε2": {"0.5 eV": 118, "0.75 eV": 74, "1 eV": 63, "1.25 eV": 63, "1.5 eV": 52, "2 eV": 27, "3 eV": 17, "5 eV": 11}, "plasmonic_quality_−ε1/ε2_at_633_nm": 0.34, "colour_CIELAB": {"L*": 83, "a*": 1, "b*": 2, "C*": 2}, "sunlight_absorbed_by_an_opaque_piece_percent": 33, "daylight_through_a_10_nm_film_percent": 15, "absorption_of_a_small_sphere_in_water_um2_per_um3": {"400 to 700 nm": 11, "700 to 1350 nm": 2.7}, "mean_interband_ε2_from_800_to_2500_nm": 69}, "ground_state": {"method": "r²SCAN", "program": "dft", "energy_above_hull_meV_per_atom": 30, "magnetic_order": "ferromagnetic"}, "notes_on_the_results": {"notes": ["The mean ε₁ first rises through zero at 0.82 eV, but with an ε₂ of 70 that is too damped to count as a plasmon. The lowest zero that is sharp, or has little loss, is the plasmon at 19.89 eV.", "The mean ε₂ of the transitions between bands is already over 1 at 0.3 eV, the lowest energy that is looked at, so no onset is given. A clear window, in which it stays under 1 just above the plasmon, is looked for only where the plasmon lies under 5 eV.", "The absorption of a small sphere of it in water has no strong, clear peak between 0.5 and 5 eV, but rises to 49 μm² per μm³ by 5 eV. The sphere's plasmon needs ε₁ near −3.5 and a small ε₂."]}, "run_times": {"this_property": ["r²SCAN single point with independent-particle optics (8 atoms, 686 k-points, 130 bands, k·p interpolation between the k-points, spin-polarised): 2.1 min on 4 vCPUs (AMD EPYC)."]}}